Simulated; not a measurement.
{"formula": "C4H6NiS6", "space_group": "P2_1/c", "property": "spin–orbit splittings at the band edges", "method": {"name": "r²SCAN with spin–orbit coupling", "program": "dft", "known_error": "In our tests on 11 semiconductors with no atom heavier than tellurium, r²SCAN's split-off energies were typically 5% under the measured ones (in Carrier and Wei, arXiv:cond-mat/0403409), while its gaps are usually too narrow, and its spin splittings have had only one test against measurement (Sakano et al., arXiv:1205.3005)."}, "notes": ["The bands, and so the gap, were made self-consistent with spin–orbit coupling, with no atom moved.", "The crystal has an inversion, which with time reversal keeps every level twofold, so no band's spins are split.", "Coordinates of k are in the reciprocal axes of the conventional cell."], "caution": "The crystal's structure or ground state is in some doubt; see the notes after the results.", "structure": {"cell": {"a": 5.228, "b": 6.013, "c": 16.418, "beta": 108.28}, "sites": [["Ni", "2a", 0, 0, 0], ["C", "4e", 0.301, 0.207, 0.8792], ["C", "4e", 0.476, 0.1405, 0.3481], ["H", "4e", 0.3152, 0.6564, 0.1103], ["H", "4e", 0.4139, -0.0318, 0.3518], ["H", "4e", 0.4669, 0.1785, 0.2823], ["S", "4e", 0.0432, 0.1794, 0.117], ["S", "4e", 0.1632, 0.5087, 0.3162], ["S", "4e", 0.2533, 0.2472, 0.4741]], "relaxed_in": "r²SCAN+rVV10", "starting_structure": "a measured one from the Crystallography Open Database"}, "values": {"r²SCAN_gap_without_the_coupling_eV": 0.87, "r²SCAN_gap_with_the_coupling_eV": 0.86, "valence_top_at": "near k = (0.5, 0, −0.33)", "conduction_bottom_at": "Γ", "valence_spin_splitting_meV": 0, "valence_spin_splitting_coefficient_α_eV_Å": 0, "conduction_spin_splitting_meV": 0, "conduction_spin_splitting_coefficient_α_eV_Å": 0}, "ground_state": {"method": "r²SCAN+rVV10", "program": "dft", "energy_above_hull_meV_per_atom": 114, "magnetic_order": "none"}, "notes_on_the_results": {"notes": ["Without the coupling, neither edge is a threefold level that lies clear of the other bands, so no split-off energy is given.", "The remaining notes are on the crystal's structure and ground state.", "Its volume ends 6% smaller than in the measured structure from which it began. The calculation leaves out thermal and zero-point expansion.", "In our tests on crystals of molecules, so narrow a gap in r²SCAN+rVV10 was typically 40 to 50% narrower than HSE06's."]}, "run_times": {"this_property": ["r²SCAN single point (34 atoms, 18 k-points): 12 s on 4 vCPUs (AMD EPYC).", "r²SCAN single point (34 atoms, 72 k-points): 13 s on 16 vCPUs (AMD EPYC).", "r²SCAN single point with band energies, 2 runs (34 atoms, 50 k-points): 9 s (bands at 11 k-points) and 16 s (bands at 88 k-points) on 16 vCPUs (AMD EPYC).", "r²SCAN+SOC single point with band energies (34 atoms, 32 k-points, with a search for the band edges over many further k-points): 19 s on 16 vCPUs (AMD EPYC).", "Together these used 16 vCPU-minutes."]}}